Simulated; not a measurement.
{"fragment": "Ti(C2H5)I3", "formula": "TiC2H5I3", "face": "γ-TiAl(110)", "about": "Part of a network of reactions for the thermal atomic layer deposition of TiAl on itself. The slab was cut from the crystal at rev-vdW-DF2's lattice (a = 2.808, c = 4.064 Å), and is 8.4 Å thick, with its lowest 57% of atoms held and Al outermost. Its indices are those of the usual four-atom cell, whose a is √2 times that one. In rev-vdW-DF2 it had the lowest surface energy, by only 1 to 3%, of 8 endings of 5 low-index faces that aren't polar, each in its smallest cell, at chemical potentials midway between those of the film's equilibria with its two neighbouring solids. In rev-vdW-DF2's tests of this slab with Cl, CO and an adatom, a finer k-mesh than the energies' moved an energy of adsorption by up to 0.02 eV (1.3%), a wider cell (where the site was the same) by 0.02 eV (1.4%), and more held layers by 0.09 eV (6.0%), where the percentages are of those energies' mean size. The film is taken to be this form of the crystal, though it may grow in another, or be amorphous. The clean slab has no moment in rev-vdW-DF2, but r²SCAN+rVV10 has a magnetic state that is 5 meV an atom lower, which isn't used.", "method": "Plane-wave PAW DFT. rev-vdW-DF2 made the structures and vibrations, from starts that learned potentials proposed, and r²SCAN+rVV10, optB88-vdW and RPBE are single points on those structures. optB88-vdW is close kin to rev-vdW-DF2, so their agreement shows little, and RPBE has no dispersion, so it binds large fragments too weakly. A star marks what is adsorbed. Each fragment is alone in its cell on a clean face, where a film that grows is crowded and rough. Energies are electronic, with no zero-point energy unless they say so. The slab is Al48Ti36, with its lowest 48 atoms held, in a cell of 1.37 nm² by 25 Å, with a dipole correction. Its k-mesh is 2×2 shifted for structures and 3×3 for energies, which are extrapolated from a Gaussian smearing of 0.2 eV. Each energy had a search for lower electronic states. rev-vdW-DF2's also tested for a magnet, and the other methods have spin only where it found one. Free molecules and solids were relaxed in rev-vdW-DF2 too, in cells and meshes of their own, and each method has one cutoff for them and the slab. Atoms count as bonded within 1.22 times the sum of their covalent radii plus 0.1 Å, and hollows of different stacking aren't told apart. Wavenumbers are with the slab held still, so by the reduced mass the stretch of a bond to one of its atoms is too low, by up to about half where that atom is much the lighter.", "search": "The learned potential PET-MAD relaxed 112 starts, which were made by docking it at random sites. It then tried 96 changes to the lowest. Another learned potential relaxed 144 more starts. DFT relaxed 4 of the proposed structures.", "known_errors": ["Against 9 binding energies of H, O and small molecules on Ru, Rh and Ir, derived from measurements, the mean absolute error was 0.33 eV (29% of the mean size) in rev-vdW-DF2, 0.49 (43%) in r²SCAN+rVV10, 0.33 (29%) in optB88-vdW and 0.29 (25%) in RPBE. In rev-vdW-DF2, all of them were too strong. RPBE's error is mostly that of NH₃ and two alkanes, which it binds too weakly or not at all. In rev-vdW-DF2, 7 differences between them of over 0.2 eV (0.61 on average) were 25% off, and 100% had the right sign. So rev-vdW-DF2 missed our pass mark (0.2 eV and 25%, with differences under 50% off and 85% right in sign). Trends between faces are barely tested. No measured case had a halogen, a precursor or a large ligand, or was on Mo or a compound.", "In all 26 whole reactions that were checked against tabulated enthalpies (of metal halides, carbonyls and RuO₄), all four methods put the way from the gaseous precursor to the film too far uphill, by a mean 1.6 to 1.9 eV a molecule (47% to 57% of the mean size). Their spread doesn't show this error, and how it's shared among the steps is unknown.", "A random 75 early fragments were searched again, about three times as hard and from another seed. In rev-vdW-DF2 that found a state over 0.1 eV lower (3% of a mean formation energy) in 6 of them, by at most 0.8 eV. The larger ones among them had had about 50 to 65 starts on PET-MAD, where later ones have 112."], "first_starts_that_became_something_else_on_PET-MAD": {"Ti(C2H5)I2* + I*": 8, "TiI3* + C2H5*": 1}, "formation_energy_eV": {"reaction": "Ti(solid) + 2 CH4(g) + 3 HI(g) → Ti(C2H5)I3* + 3 H2(g)", "rev-vdW-DF2": -4.37, "r²SCAN+rVV10": -4.61, "optB88-vdW": -4.6, "RPBE": -2.59, "range": "2.02 eV, 50% of their mean size (0.24 eV without RPBE)", "signs": "agree"}, "in_rev-vdW-DF2": {"bonded": "Ti to 4 Al and 1 Ti; C to 1 Al; I to 1 Al (×3)", "bonds_to_the_slab_Å": {"Ti1–Al(s)": [2.74, 2.93, 2.99, 3.03], "Ti1–Ti(s)": [2.76], "C2–Al(s)": [2.16], "I9–Al(s)": [2.75], "I10–Al(s)": [2.77], "I11–Al(s)": [2.71]}, "own_bonds_Å": {"Ti1–C2": 2.4, "Ti1–H3": 2.1, "C2–C5": 1.54, "Ti1–I9": 2.87, "Ti1–I10": 2.89, "Ti1–I11": 2.93}, "bader_charge_e": -1.5, "bader_charges_e": {"Ti1": 1.08, "C2": -0.65, "C5": 0.01, "I9": -0.61, "I10": -0.62, "I11": -0.65}, "work_function_eV": {"clean": 4.29, "with_it": 4.45}, "d_band_centre_of_the_bonded_atoms_when_clean_eV": 1.13, "largest_move_of_a_slab_atom_Å": 0.22, "poses_and_their_eV_above_it_on_the_structures_mesh": [["Ti to 4 Al and 1 Ti; C to 1 Al; I to 1 Al (×3)", 0.0], ["Ti to 4 Al and 1 Ti; C to 1 Al; I to 1 Al (×2); I to 2 Al", 0.13], ["Ti to 3 Al and 1 Ti; C to 1 Al; I to 1 Al (×2); I to 2 Al and 1 Ti", 0.25]], "structure_Å": "Ti1 0.00 0.00 1.58; C2 -1.71 -1.50 2.35; H3 -1.12 -0.92 3.10; H4 -1.32 -2.52 2.45; C5 -3.17 -1.46 2.85; H6 -3.21 -1.65 3.94; H7 -3.78 -2.22 2.35; H8 -3.64 -0.48 2.67; I9 -1.74 1.95 2.77; I10 1.70 -2.06 2.68; I11 2.03 1.71 2.82; Ti(s) 0.09 0.08 -1.17; Al(s) -1.96 -1.33 0.21; Al(s) 2.22 -1.31 0.06; Al(s) -2.01 1.49 0.07; Al(s) 2.21 1.46 0.12"}, "run_times": ["a search for a fragment's poses with the learned potential PET-MAD (95 atoms): 1,185 s on 16 vCPUs (Intel Xeon).", "relaxations with a learned potential, and not DFT (95 atoms): 36 s on one shared H100.", "rev-vdW-DF2 relaxation of a slab, 5 runs (84 to 95 atoms): 24 to 289 s each on 16 vCPUs (AMD EPYC).", "rev-vdW-DF2 single point on a slab, with a search for lower electronic states, 3 runs (84 to 95 atoms): 22 to 461 s each on 16 vCPUs (AMD EPYC).", "r²SCAN+rVV10 single point on a slab, with a search for lower electronic states, 2 runs (84 to 95 atoms): 85 to 421 s each on 16 vCPUs (AMD EPYC, Intel Xeon).", "optB88-vdW single point on a slab, with a search for lower electronic states, 2 runs (84 to 95 atoms): 35 to 54 s each on 16 vCPUs (AMD EPYC).", "RPBE single point on a slab, with a search for lower electronic states, 2 runs (84 to 95 atoms): 26 to 40 s each on 16 vCPUs (AMD EPYC).", "rev-vdW-DF2 force constants of an adsorbate by finite differences in the DFT code, 2 runs (95 atoms): 951 to 1,446 s each on 16 vCPUs (AMD EPYC, Intel Xeon)."]}